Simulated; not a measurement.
{"formula": "IrP2", "space_group": "P2_1/c", "property": "point defect", "of": {"defect": "S on P's site", "site": ["P", "4e", 0.3422, 0.6183, 0.1298]}, "method": {"name": "r²SCAN supercell at one k-point, searched from several starting structures in PBEsol, corrected for its size, and set against HSE06's band edges", "program": "VASP 6.6.1, with our DFT code for the band edges and the permittivity, and pydefect 0.10.1 for the correction"}, "notes": ["Charges from +1 to −1 were calculated, in a supercell of 72 atoms whose images lie 11.0 Å apart. There, at one mean-value k-point, away from Γ, VASP relaxed twelve defect structures with PBEsol, and then, with r²SCAN, the best at each charge that the defect held. A relaxation stops, often at its first step in the second functional, once it is predicted to gain under 4 meV more in the first or 8 meV in the second, and that gain is counted. One that runs out of steps may have up to 50 meV left. The size correction (after Kumagai and Oba) uses a static permittivity of 20 to 22 by axis. Of two sites it is on the one that is lowest at a charge of +1, by 0.11 eV in PBEsol. Its other charges were started only there, and on another site its levels may differ.", "Only the nearest neighbours are listed, so longer bonds may be left out."], "caution": "Some of these results are doubtful; see the notes after them.", "values": {"host_band_gap_eV": 1.17, "stable_charges": [1, 0], "further_charges_may_be_stable": true, "transition_levels": [{"charges": "+1/0", "above_valence_band_eV": 1.14, "below_conduction_band_eV": 0.03, "kind": "shallow donor"}], "formation_energy_with_fermi_level_at_valence_band_top_eV": {"+1": -0.04, "0": 1.1}, "formation_energy_with_fermi_level_in_mid_gap_eV": 0.55, "growth_for_these_energies": {"favours_the_defect": "most", "chemical_potentials_from_elements_at_0_K_eV": {"S": -0.67, "P": -0.5}, "in_equilibrium_with": ["solid IrPS (structure by analogy)"]}}, "structure": {"cell": {"a": 5.771, "b": 5.806, "c": 5.87, "beta": 111.32}, "sites": [["Ir", "4e", 0.2278, 0.0011, 0.2085], ["P", "4e", 0.1654, 0.1235, 0.8119], ["P", "4e", 0.3422, 0.6183, 0.1298]], "relaxed_in": "r²SCAN", "starting_structure": "a calculated one from the Materials Project"}, "ground_state": {"method": "r²SCAN", "program": "our DFT code", "energy_above_hull_meV_per_atom": 0, "magnetic_order": "none"}, "notes_on_the_results": {"notes": ["Aligned by the mean electrostatic potential, HSE06's valence-band top lies 0.28 eV below r²SCAN's, and its conduction-band bottom 0.14 eV above r²SCAN's, whose gap is 0.75 eV with the supercell's settings. These values leave out spin–orbit coupling, which hardly changes the ground state's gap. Unless it is said below, a deep level stays put while those edges move, so its depth changes by that edge's shift.", "The level (+1/0) is shallow: no deeper state of its electron was found by a search that began in PBEsol, and a hydrogen-like model with a calculated band mass of 0.83 free-electron masses binds it by roughly 0.028 eV.", "At a charge of +1, it has 1 P at 2.24 Å and 3 Ir at 2.43 Å, where P had 1 P at 2.22 Å and 3 Ir at 2.41 Å.", "This method can miss carriers that trap themselves on low-spin Co in its oxides, so it may miss one on Ir here, and a shallow level may in truth be deep. At a charge of −1 the extra electrons spread widely from each of the search's usual starting structures that settled in PBEsol, whose conduction band lies too low. So four distorted starting structures were relaxed again at a k-point where that band lies 0.10 eV higher. The lowest structure that kept those electrons localised gave no such state back at the usual k-point, with its atoms held. A DX centre isn't ruled out.", "With the Fermi level at the valence-band top, the formation energy is 2.71 eV at a charge of −1. By these runs that charge is never stable, and in a larger cell the defect may not keep it.", "With the Fermi level less than 0.04 eV above the valence-band top its energy is below zero, so it would form until it had pushed the Fermi level back.", "The remaining notes are on the crystal's structure and ground state.", "At its size, the gap in r²SCAN is typically 20 to 40% too narrow, by our tests, and can be under half the real one."], "on_the_method": {"known_error": "Twenty donors' levels were 0.15 eV from measured ones on average, but the seven deeper than 0.1 eV were 0.4 off and the worst 1.4; formation energies were 0.5 eV off for Schottky and Frenkel pairs, nearly all in halides, and a like calculation of neutral oxygen vacancies was 0.8 eV off."}}, "run_times": {"this_property": ["Our DFT code, r²SCAN single point (12 atoms, 48 k-points): 7 s on 4 vCPUs (AMD EPYC).", "Our DFT code, HSE06 single point with band energies (12 atoms, 80 k-points, bands at 5 k-points): 1.7 min on 16 vCPUs (AMD EPYC).", "Our DFT code, r²SCAN single point with band energies (12 atoms, 96 k-points, bands at 4 k-points): 13 s on 4 vCPUs (AMD EPYC).", "Our DFT code, r²SCAN DFPT Γ-point phonons, permittivity and Born charges with their ground state (12 atoms, 80 k-points, further k-points of its own for the field's response): 34 s on 16 vCPUs (AMD EPYC).", "pydefect, finite-size charge corrections, 12 runs: 1 to 3 s each on 4 vCPUs (AMD EPYC), summing to 26 s.", "Its runs, timed or not, include those on the perfect crystal, and any on an element, but not those behind its hull of competing phases."]}}